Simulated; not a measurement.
{"formula": "Sc2(SeO3)3", "space_group": "P6_3/m", "property": "point defect", "of": {"defect": "Hf on Sc's site"}, "method": {"name": "HSE06 supercell at one k-point, with the atoms held where r²SCAN left them after a search in PBEsol, and corrected for its size", "program": "VASP 6.6.1, with our DFT code for the band gap and the permittivities, and pydefect 0.10.1 for the correction"}, "notes": ["Charges from +1 to −1 were calculated, in a supercell of 84 atoms whose images lie 11.2 Å apart. There, at one mean-value k-point, away from Γ, VASP relaxed twelve defect structures with PBEsol, and then, with r²SCAN, the best at each charge that the defect held. A relaxation stops, often at its first step in the second functional, once it is predicted to gain under 4 meV more in the first or 8 meV in the second, and that gain is counted. One that runs out of steps may have up to 50 meV left. The size correction (after Kumagai and Oba) uses a static permittivity of 7.5 to 9.1 by axis.", "Where Hf has a partly filled d or f shell, its levels are less sure, since its structures and spins come from semilocal functionals, and a hybrid too can misplace such a shell.", "Each charge's spin was chosen at a k-point that splits degenerate levels, and in PBEsol unless another came close there, so a higher one may be the true one. Only the nearest neighbours are listed, so longer bonds may be left out.", "Spin–orbit coupling is left out, though it is strong in the 5d shell of Hf, so any level or spin that involves that shell is less sure.", "The remaining notes are on the crystal's structure and ground state.", "The gap in r²SCAN is typically 20 to 30% too narrow, by our tests."], "caution": "Some of these results are doubtful; see the notes after them.", "values": {"host_band_gap_eV": 5.71, "stable_charges": [1, -1], "transition_levels": [{"charges": "+1/-1", "above_valence_band_eV": 4.17, "below_conduction_band_eV": 1.54}]}, "structure": {"cell": {"a": 8.187, "c": 7.671}, "sites": [["Sc", "4f", "1/3", "2/3", 0.0449], ["Se", "6h", 0.3018, 0.0319, 0.25], ["O", "6h", 0.1275, 0.509, 0.25], ["O", "12i", 0.1678, 0.7489, 0.5783]], "relaxed_in": "r²SCAN", "starting_structure": "a measured one from the Crystallography Open Database"}, "ground_state": {"method": "r²SCAN", "program": "our DFT code", "energy_above_hull_meV_per_atom": 0, "magnetic_order": "none"}, "notes_on_the_results": {"notes": ["VASP then ran HSE06 on three of the defect's structures and on the perfect cell, with the atoms held. Those are the states that were stable in r²SCAN or might become so, with any other spin that lay lowest in PBEsol but that neither of the two could hold, and the hybrid hasn't tested any other charge. The valence-band top is the perfect cell's highest level, moved by r²SCAN's step from its k-point to the true top, and the gap of 5.7 eV is HSE06's by our DFT code.", "As the Fermi level rises through the gap, the defect's charge goes from +1 to −1. (+1/−1) lies 4.17 eV above the valence-band top and 1.54 eV below the conduction-band bottom. It takes more than one electron at once (negative U), and there the charge 0 lies 0.21 eV higher.", "Counting from the valence-band top, the study from r²SCAN's energies, in the same gap, has (+1/−1) at 4.02 eV.", "At a charge of +1, it has 6 O at 1.99 to 2.14 Å, where Sc had 6 O at 2.02 to 2.19 Å. At a charge of −1, it has 6 O at 1.87 to 2.23 Å, where Sc had 6 O at 2.02 to 2.19 Å, and one Se atom has moved 1.0 Å away from the defect's site.", "HSE06 often makes so wide a gap too narrow, by a few tenths of an eV or, in the widest, by over 2 eV, so levels may lie further from one edge or both than is given, and one just inside the true gap may be missed."], "on_the_method": {"known_error": "Twenty donors' levels were 0.13 eV from measured ones on average, but the eight deeper than 0.1 eV were 0.3 off and the worst 1.2."}}, "run_times": {"this_property": ["Our DFT code, r²SCAN single point (28 atoms, 3×3×3 k-mesh): 9 s on 4 vCPUs (Intel Xeon 6975P-C).", "Our DFT code, HSE06 single point with band energies (28 atoms, 3×3×3 k-mesh, bands at 1 k-point): 2.0 min on 16 vCPUs (Intel Xeon).", "Our DFT code, r²SCAN single point with band energies (28 atoms, 4×4×4 k-mesh, bands at 4 k-points): 30 s on 4 vCPUs (Intel Xeon).", "Our DFT code, r²SCAN DFPT Γ-point phonons, permittivity and Born charges with their ground state (28 atoms, 3×3×3 k-mesh, further k-points of its own for the field's response): 78 s on 16 vCPUs (AMD EPYC).", "pydefect, finite-size charge corrections, 13 runs: 2 to 4 s each on 4 vCPUs (AMD EPYC), summing to 31 s.", "Its runs, timed or not, include those on the perfect crystal, and the semilocal search for the defect's structures."]}}